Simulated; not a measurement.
{"formula": "Ra3SrCa2Mo2O12", "space_group": "P-4m2", "property": "electric field gradients and quadrupole couplings", "method": {"name": "r²SCAN", "program": "dft", "known_error": "In our tests on 74 crystals, 83 quadrupole couplings of various elements lay typically 10% from the measured ones, and within 25% four times in five, though small ones can be far off."}, "notes": ["The gradients are for atoms at rest. Vzz is the tensor's principal value of largest size. A coupling is the size of eQVzz/h, for the isotope's tabulated quadrupole moment Q (Stone, IAEA, INDC(NDS)-0833, 2021). A site's number counts its element's sites in the structure's order.", "The values leave out spin–orbit coupling.", "The remaining notes are on the crystal's structure and ground state.", "Nearly all the compounds of Ra from which the hull is built are copies of like elements' compounds, so a missing competing phase is likelier than usual.", "The gap in r²SCAN is typically 20 to 30% too narrow, by our tests."], "values": {"sites": {"Ra1": {"Vzz_1e21_V_per_m2": -2.05, "asymmetry": 0.0}, "Ra2": {"Vzz_1e21_V_per_m2": 2.07, "asymmetry": 0.0}, "Ra3": {"Vzz_1e21_V_per_m2": 2.24, "asymmetry": 0.0}, "Sr": {"Vzz_1e21_V_per_m2": -0.46, "asymmetry": 0.0, "isotope": "87Sr", "quadrupole_coupling_size_MHz": 3.42, "highest_NQR_line_MHz": 0.569}, "Ca": {"Vzz_1e21_V_per_m2": 0.29, "asymmetry": 0.73, "isotope": "43Ca", "quadrupole_coupling_size_MHz": 0.283, "highest_NQR_line_MHz": 0.057}, "Mo": {"Vzz_1e21_V_per_m2": 0.7, "asymmetry": 0.46, "isotope": "95Mo", "quadrupole_coupling_size_MHz": 0.371, "highest_NQR_line_MHz": 0.107}, "O1": {"Vzz_1e21_V_per_m2": 0.67, "asymmetry": 0.45, "Vzz_axis": "at right angles to c", "isotope": "17O", "quadrupole_coupling_size_MHz": 0.415, "highest_NQR_line_MHz": 0.12}, "O2": {"Vzz_1e21_V_per_m2": 0.074, "asymmetry": 0.11, "Vzz_axis": "at right angles to c", "isotope": "17O", "quadrupole_coupling_size_MHz": 0.046, "highest_NQR_line_MHz": 0.014}, "O3": {"Vzz_1e21_V_per_m2": 0.47, "asymmetry": 0.53, "Vzz_axis": "at 75° to its shortest bond (to Mo)", "isotope": "17O", "quadrupole_coupling_size_MHz": 0.291, "highest_NQR_line_MHz": 0.083}}}, "structure": {"cell": {"a": 5.962, "c": 8.427}, "sites": [["Ra", "1a", 0, 0, 0], ["Ra", "1b", 0.5, 0.5, 0], ["Ra", "1c", 0.5, 0.5, 0.5], ["Sr", "1d", 0, 0, 0.5], ["Ca", "2g", 0, 0.5, 0.2497], ["Mo", "2g", 0, 0.5, 0.7446], ["O", "2g", 0, 0.5, 0.5184], ["O", "2g", 0, 0.5, 0.9748], ["O", "8l", 0.2263, 0.2698, 0.7446]], "relaxed_in": "r²SCAN", "starting_structure": "a guess, made by putting other elements into another crystal's structure, with its cell estimated from like compounds, by learned potentials and a fit to DFT's volumes"}, "ground_state": {"method": "r²SCAN", "program": "dft", "energy_above_hull_meV_per_atom": 21, "magnetic_order": "none"}, "notes_on_the_results": {"notes": ["By Löwdin's projections, O1's p orbital along the axis of Vzz holds 1.65 electrons, and the two across it 1.64 each on average; O2's p orbital along the axis of Vzz holds 1.65 electrons, and the two across it 1.65 each on average; O3's p orbital along the axis of Vzz holds 1.65 electrons, and the two across it 1.64 each on average. These counts move charge from anions to cations, so they compare only between sites with like neighbours, and to about 0.03 electron. In our tests an imbalance of under 0.2 electron followed the gradient poorly.", "We haven't compared a gradient at Ra1, Ra2 and Ra3 with measurement, so the known error doesn't cover it."]}, "run_times": {"this_property": ["r²SCAN single point with electric field gradients (20 atoms, 150 k-points): 43 s on 4 vCPUs (Intel Xeon).", "r²SCAN single point (20 atoms, 150 k-points): 80 s on 4 vCPUs (Intel Xeon).", "Together these used 8.2 vCPU-minutes."]}}